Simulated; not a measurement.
{"formula": "C11H10N2O", "space_group": "Cc", "property": "effective masses", "method": {"name": "r²SCAN+rVV10 without spin–orbit coupling or phonons, as the bare bands' conductivity masses, averaged over each edge's carriers at 300 K", "program": "The DFT code and BoltzTraP2 26.3.1"}, "notes": ["A carrier's mass is the harmonic mean over directions.", "The distance to the next band is the least at one k-point, among the states within 0.1 eV of the edge.", "A density-of-states mass gives the effective density of states at 300 K, and can lie under the conductivity mass where a band isn't parabolic.", "Coordinates of k are in the reciprocal axes of the conventional cell.", "The remaining notes are on the crystal's structure and ground state.", "In a crystal of molecules, the gap in r²SCAN+rVV10 was typically 35 to 45% narrower than by G₀W₀ in our tests."], "values": {"electron_mass_mₑ": 14, "electron_masses_by_direction_mₑ": {"along c": 7.3, "along b": 16, "normal to the bc plane": 44}, "electron_density_of_states_mass_mₑ": 7.7, "effective_density_of_conduction_states_at_300_K_per_cm3": 5.3e+20, "conduction_bottom_at": "Γ", "distance_to_the_next_conduction_band_eV": 0.03, "hole_mass_mₑ": 8.4, "hole_masses_by_direction_mₑ": {"at 27° from the normal to the ab plane": 7.0, "along b": 7.2, "at 7° from [10−1]": 14}, "hole_density_of_states_mass_mₑ": 8.6, "effective_density_of_valence_states_at_300_K_per_cm3": 6.3e+20, "valence_top_at": "zone-boundary point k = (0.5, 0.5, −0.5)", "distance_to_the_next_valence_band_eV": 0.0}, "structure": {"cell": {"a": 17.112, "b": 6.911, "c": 7.195, "beta": 102.97}, "sites": [["C", "4a", 0, 0.0307, 0], ["C", "4a", 0.0325, 0.3699, 0.4836], ["C", "4a", 0.0721, 0.0357, 0.4668], ["C", "4a", 0.0884, 0.2329, 0.4591], ["C", "4a", 0.1425, 0.0758, 0.9399], ["C", "4a", 0.169, 0.2599, 0.4158], ["C", "4a", 0.2392, 0.336, 0.5709], ["C", "4a", 0.3089, 0.215, 0.5412], ["C", "4a", 0.3176, 0.1794, 0.344], ["C", "4a", 0.4437, 0.3941, 0.025], ["C", "4a", 0.4602, 0.1965, 0.0181], ["H", "4a", 0.0459, 0.5228, 0.477], ["H", "4a", 0.1637, 0.3417, 0.2832], ["H", "4a", 0.2287, 0.3093, 0.7132], ["H", "4a", 0.2473, 0.4906, 0.5522], ["H", "4a", 0.28, 0.2561, 0.2258], ["H", "4a", 0.36, 0.1968, 0.6602], ["H", "4a", 0.3748, 0.1326, 0.3196], ["H", "4a", 0.3866, 0.44, 0.0513], ["H", "4a", 0.4148, 0.0949, 0.0393], ["H", "4a", 0.4883, 0.3156, 0.5063], ["O", "4a", 0.1546, 0.2503, 0.9572], ["N", "4a", 0.1933, 0.0591, 0.3886], ["N", "4a", 0.2777, 0.0319, 0.4393]], "relaxed_in": "r²SCAN+rVV10", "starting_structure": "a measured one from the Crystallography Open Database"}, "ground_state": {"method": "r²SCAN+rVV10", "program": "dft", "energy_above_hull_meV_per_atom": 262, "magnetic_order": "none"}, "notes_on_the_results": {"on_the_method": {"known_error": "We have no test on crystals of molecules or on bands as narrow as its electrons' and holes', whose masses depend strongly on the functional, and whose real carriers often hop as small polarons."}}, "run_times": {"this_property": ["r²SCAN+rVV10 single point with band energies, 5 runs (48 atoms, 30 k-points): from 15 s (bands at 26 k-points) to 94 s (bands at 320 k-points) on 16 vCPUs (AMD EPYC), summing to 4.7 min.", "BoltzTraP2, band interpolation and Boltzmann transport (48 atoms, 6 bands, 291 irreducible k-points): 4 s on 4 vCPUs (AMD EPYC).", "Together these used 75 vCPU-minutes."]}}